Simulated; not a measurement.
{"formula": "AgCuSe", "space_group": "Pnma", "property": "Bader charges", "method": {"name": "r²SCAN, with Bader's analysis of the density", "program": "our DFT code", "known_error": "In our tests on over 100 crystals, our DFT code's and VASP's mean charges of an element differed by 0.01 e in the median, and by about 0.3 e at most, in perchlorates, where our DFT code's match a calculation with all the electrons."}, "notes": ["A Bader charge is not an oxidation state: in a salt it's usually smaller, and in an alloy it also counts how the atoms share the space.", "Our own script averages the atoms' charges, and gives any maximum of the density on a bond between two like atoms of a non-metal or metalloid to those atoms.", "The remaining notes are on the crystal's structure and ground state.", "r²SCAN puts Cu's and Ag's filled d levels too high, so such a compound's gap is typically 0.6 to 1.1 eV too narrow, and can close."], "values": {"mean_charges_e": {"Ag": 0.27, "Cu": 0.34, "Se": -0.61}, "mean_basin_volumes_Å3": {"Ag": 19.4, "Cu": 14.2, "Se": 24.1}}, "structure": {"cell": {"a": 7.992, "b": 4.133, "c": 6.978}, "sites": [["Ag", "4c", 0.0276, 0.25, 0.1499], ["Cu", "4c", 0.2319, 0.25, 0.8129], ["Se", "4c", 0.2146, 0.25, 0.4663]], "relaxed_in": "r²SCAN", "starting_structure": "a calculated one from the Open Quantum Materials Database"}, "ground_state": {"method": "r²SCAN", "program": "our DFT code", "energy_above_hull_meV_per_atom": 27, "magnetic_order": "none"}, "notes_on_the_results": {"notes": ["The remaining notes are on the crystal's structure and ground state.", "Another structure of this formula, one from Alexandria in space group C2/m, lies 19 meV per atom below the crystal."]}, "run_times": {"this_property": ["Our DFT code, r²SCAN single point with Bader charges (12 atoms, 168 k-points): 31 s on 4 vCPUs (Intel Xeon)."]}}